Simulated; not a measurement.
{"formula": "Pt3Sb", "space_group": "I4/mmm", "property": "Seebeck coefficient against doping and temperature", "of": {"carriers": "holes"}, "method": {"name": "Boltzmann equation at a constant relaxation time, on HSE06's bands with spin–orbit coupling, as our own script fitted them to its levels and r²SCAN's", "program": "The DFT code and BoltzTraP2 26.3.1", "known_error": "In our tests on five undoped semimetals at 300 K, it had the wrong sign in two, and missed the measured coefficients by 8 to 79 μV/K, while it gave another, Fe₂VAl, a false gap of about 1 eV. In later tests with the DFT code on ScAs and WSi₂, whose bands overlap by over 1 eV, it had the right signs, and missed their small coefficients by up to 7 μV/K. Our only test on a doped crystal whose bands overlap by over 0.1 eV in r²SCAN was Cu₃SbSe₄, which is really a semiconductor, and there it missed measured coefficients by up to 370 μV/K. Our checks add no k-points between the lines that a note describes, so a value can occasionally be off by several times what they show, above all where many bands cross near an edge, as in a supercell."}, "notes": ["Each mass is that of one parabolic band with as many holes and the same conductivity or Seebeck coefficient. Those are of the holes alone, and count the undoped crystal's own among them.", "The values without an axis are for grains of all orientations side by side.", "While one sign of carrier conducts, the coefficient depends on how the relaxation time changes with energy, and not on its length. The second set of values has scattering in proportion to the density of states, which in doped crystals missed measurements by more, nearly always falling short, and sometimes had the wrong sign. Among undoped semimetals it had the measured sign in CoSi, NbP, NbAs, TaAs and ScAs, but on r²SCAN's bands not in Fe₂VAl.", "Doping only moves the Fermi level in the static crystal's bands, which is crude at 10²¹ per cm³. Phonon drag and polarons are left out, and whether the crystal can be so doped or so heated isn't calculated."], "caution": "Some of these results are doubtful; see the notes after them.", "values": {"net_doping_per_cm3": [1e+18, 1e+19, 1e+20, 1e+21], "seebeck_coefficient_microvolt_per_K": {"300 K": [-5, -5, -5, -1], "600 K": [-7, -6, -6, 3], "900 K": [-4, -4, -3, 9]}, "seebeck_coefficient_with_scattering_by_density_of_states_microvolt_per_K": {"300 K": [-26, -26, -26, -9], "600 K": [-39, -39, -39, -31], "900 K": [-45, -45, -45, -47]}, "seebeck_coefficient_by_axis_microvolt_per_K": {"a": {"300 K": [-10, -10, -10, -4], "600 K": [-13, -13, -12, -1], "900 K": [-10, -10, -9, 4]}, "c": {"300 K": [28, 28, 28, 13], "600 K": [41, 41, 40, 26], "900 K": [48, 48, 47, 38]}}, "conductivity_over_relaxation_time_1e18_per_ohm_m_s": {"300 K": [75, 75, 75, 71], "600 K": [76, 76, 76, 74], "900 K": [78, 78, 77, 77]}, "conductivity_over_relaxation_time_by_axis_1e18_per_ohm_m_s": {"a": {"300 K": [100, 100, 98, 88], "600 K": [100, 100, 100, 93], "900 K": [100, 100, 100, 99]}, "c": {"300 K": [26, 26, 27, 37], "600 K": [26, 26, 27, 35], "900 K": [26, 26, 27, 33]}}, "undoped_seebeck_coefficient_microvolt_per_K": {"300 K": -5, "600 K": -7, "900 K": -4}, "undoped_seebeck_coefficient_with_scattering_by_density_of_states_microvolt_per_K": {"300 K": -26, "600 K": -39, "900 K": -45}, "undoped_seebeck_coefficient_by_axis_microvolt_per_K": {"a": {"300 K": -10, "600 K": -13, "900 K": -10}, "c": {"300 K": 28, "600 K": 41, "900 K": 48}}, "undoped_conductivity_over_relaxation_time_1e18_per_ohm_m_s": {"300 K": 75, "600 K": 76, "900 K": 78}, "undoped_conductivity_over_relaxation_time_by_axis_1e18_per_ohm_m_s": {"a": {"300 K": 100, "600 K": 100, "900 K": 100}, "c": {"300 K": 26, "600 K": 26, "900 K": 26}}, "undoped_carriers_of_each_sign_per_cm3": {"300 K": 9.7e+20, "600 K": 9.9e+20, "900 K": 1e+21}, "fermi_level_below_the_valence_band_top_eV": {"300 K": [0.7, 0.7, 0.71, 0.81], "600 K": [0.69, 0.69, 0.7, 0.8], "900 K": [0.68, 0.68, 0.69, 0.78]}, "conductivity_mass_in_electron_masses": {"300 K": [0.63, 0.63, 0.64, 0.76], "600 K": [0.64, 0.64, 0.66, 0.78], "900 K": [0.68, 0.68, 0.7, 0.83]}, "seebeck_mass_in_electron_masses": {"300 K": [0.51, 0.51, 0.51, 0.68], "600 K": [0.57, 0.57, 0.58, 0.79], "900 K": [0.65, 0.65, 0.67, 0.87]}, "highest_power_factor_over_relaxation_time_1e10_W_per_m_K2_s": {"600 K": 0.072, "900 K": 0.56}, "doping_at_that_power_factor_per_cm3": {"600 K": 1e+21, "900 K": 1e+21}, "seebeck_coefficient_at_that_power_factor_microvolt_per_K": {"600 K": 3, "900 K": 9}, "overlap_of_these_bands_eV": 1.01}, "structure": {"cell": {"a": 3.951, "c": 17.229}, "sites": [["Pt", "4c", 0, 0.5, 0], ["Pt", "4d", 0, 0.5, 0.25], ["Pt", "4e", 0, 0, 0.1135], ["Sb", "4e", 0, 0, 0.3641]], "relaxed_in": "r²SCAN", "starting_structure": "a calculated one from the Materials Project"}, "ground_state": {"method": "r²SCAN", "program": "dft", "energy_above_hull_meV_per_atom": 79, "magnetic_order": "none"}, "notes_on_the_results": {"notes": ["The bands are r²SCAN's, corrected by a fit to HSE06's own levels at 48 k-points. Near the edges the fit misses a point that is left out of it by about 7 meV, on average.", "The bands have an overlap of 1.01 eV, against an overlap of 0.75 eV in r²SCAN with spin–orbit coupling. A narrow gap or an overlap can change much with the method, and these results with it. HSE06 was made self-consistent on a thin k-mesh, which can widen a narrow gap by about 0.05 eV.", "Within 0.3 eV of their top, the valence bands have maxima at Γ (one valley) and at Γ (one valley, 0.28 eV lower).", "The sums count the calculated bands' states within 1.2 eV of the band edges, with BoltzTraP2's limit on the Fermi function's argument (fd._FD_XMAX) set to 60. For the second set, our script finds the mean squared velocity at each energy in bins of 0.005 meV, on up to eight randomly shifted k-meshes.", "BoltzTraP2 interpolated the bands from 1,567 k-points that symmetry leaves distinct, and misses further points in and around the overlap by about 1 meV. The crystal's lattice planes lie up to 8.6 Å apart, so each k-point near a band edge was put on a line of 16 across the zone, at right angles to those planes. As a check, the sums were repeated with lines of half as many, and with a Fourier series that is smoother from one line to the next, and on a coarser mesh of the interpolated bands, each time with other random shifts. That changes the given tables of Seebeck coefficients and conductivities by 1% or less, with a coefficient's size taken as at least 86 μV/K and at most 500.", "If the real crystal has a gap, even HSE06 may leave it too narrow or closed, since the structure was relaxed without one, which can move the bonds that set it.", "The undoped crystal's own electrons and holes change the coefficient by 10 μV/K or more up to 10²¹ per cm³ at 300 K, up to 10²¹ at 600 K and up to 10²¹ at 900 K, and the second set's often at heavier doping and lower temperature too. Those values, of which some even have their sign reversed, hang on the overlap, and on giving electrons and holes the same relaxation time.", "The undoped values hang on the overlap, and the coefficient above all on the assumption that electrons and holes have the same relaxation time.", "The highest power factor is sought among the dopings of 10¹⁷ to 10²¹ per cm³ that give the coefficient the carriers' own sign, and leave the Fermi level within 0.5 eV of the overlap. At 600 and 900 K it is still rising at one of those limits. At 300 K there is no such doping. At 600 and 900 K its coefficient is under 100 μV/K in size, so the carriers' own conduction of heat would leave a poor thermoelectric.", "The remaining notes are on the crystal's structure and ground state.", "Learned potentials relaxed some other structures of this formula and put them higher, and DFT didn't calculate them, so one may still be lower.", "Spin–orbit coupling takes the ground state's density of states at the Fermi level from 0.13 to 0.18 per eV per atom."]}, "run_times": {"this_property": ["r²SCAN+SOC single point with band energies, 21 runs (8 atoms, 512 k-points): from 14 s (bands at 6 k-points) to 68 s (bands at 108 k-points) on 16 vCPUs, summing to 14 min.", "Gaussian-process model of a hybrid's correction to the bands, 4 runs: 1 to 2 s each on 4 vCPUs (AMD EPYC), summing to 7 s.", "HSE06+SOC single point with band energies, 3 runs (8 atoms, 25 k-points, light settings): from 4.9 min (bands at 12 k-points) to 8.1 min (bands at 18 k-points) on 16 vCPUs (AMD EPYC), summing to 18 min.", "BoltzTraP2, band interpolation and Boltzmann transport, 4 runs (8 atoms, 12 bands): from 62 s (1,242 irreducible k-points) to 2.8 min (1,567 irreducible k-points) on 4 vCPUs, summing to 6.4 min.", "BoltzTraP2, band interpolation and search for valleys (8 atoms, 12 bands, 606 irreducible k-points): 34 s on 4 vCPUs (AMD EPYC).", "Together these used 9.0 vCPU-hours."]}}